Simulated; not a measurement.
{"formula": "Ca2Ir2B", "space_group": "Immm", "property": "vacancy", "of": {"defect": "Ir vacancy", "charge": 0}, "method": {"name": "r²SCAN supercell, relaxed in a fixed cell", "program": "dft", "known_error": "In 25 pure metals the vacancy's energy was 0.3 eV from the measured one on average and up to 1.1 eV off; no alloy or metallic compound was checked, and of magnetic compounds only two oxides, whose O vacancies were 0.3 and 0.9 eV too high."}, "notes": ["It is in a supercell of 60 atoms that repeats every 11.0 Å.", "In the compound the chemical potential of Ir is at most its element's, and wherever it is lower, the vacancy costs less by as much.", "The values leave out spin–orbit coupling."], "values": {"formation_energy_with_its_atom_put_in_its_element_eV": 1.59, "the_same_with_no_atom_moved_eV": 2.25, "element_as": "fcc Ir (space group Fm-3m)", "change_of_net_moment_muB": 0.0}, "structure": {"cell": {"a": 3.24, "b": 6.015, "c": 9.177}, "sites": [["Ca", "4i", 0, 0, 0.296], ["Ir", "4g", 0, 0.2273, 0], ["B", "2b", 0, 0.5, 0.5]], "relaxed_in": "r²SCAN", "starting_structure": "a calculated one from the Alexandria database"}, "ground_state": {"method": "r²SCAN", "program": "dft", "energy_above_hull_meV_per_atom": 90, "magnetic_order": "none"}, "notes_on_the_results": {"notes": ["Relaxing moves the nearest atoms: 2 B by 0.07 Å outwards.", "A learned potential (PET-OMat) gave DFT its first guess, and found no other low minimum by pushing the atoms around this vacancy. From the undistorted crystal, DFT reached the same energy."]}, "run_times": {"this_property": ["The learned potential PET-OMat, relaxations of a supercell with a vacancy (59 atoms, 1 defect position): 24 s on 16 vCPUs (AMD EPYC).", "r²SCAN relaxation in a fixed cell, 3 runs (16 k-points): from 39 s (59 atoms, 6 steps) to 60 s (60 atoms, 5 steps) on 16 vCPUs, summing to 2.4 min.", "r²SCAN single point, 7 runs: from 27 s (5 atoms, 2,268 k-points) to 2.2 min (59 atoms, 189 k-points) on 16 vCPUs, summing to 6.0 min.", "r²SCAN single point (5 atoms, 192 k-points): 7 s on 4 vCPUs (Intel Xeon).", "Together these used 2.3 vCPU-hours.", "Its runs, timed or not, include those on the perfect crystal, but not any shared ones behind its element's energy."]}}